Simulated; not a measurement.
{"formula": "KLi6IrO6", "space_group": "R-3m", "property": "band gap", "method": {"name": "HSE06, without phonons or spin–orbit coupling", "program": "dft", "known_error": "In our one test on a magnet of a 4d or 5d metal HSE06's gap was about 2 eV wider than the measured one, and in 44 magnetic insulators of 3d metals it missed by 0.7 eV on average."}, "notes": ["Whether the gap is direct is judged in the zone of the magnetic cell, which is twice as large as the crystal's primitive cell and folds its bands.", "HSE06 with spin–orbit coupling isn't set up here for magnets.", "Spin–orbit coupling, which is left out, may change this gap.", "The remaining notes are on the crystal's structure and ground state.", "The ground state's two gaps alone don't show whether spin–orbit coupling has inverted the bands.", "The magnetic orders were compared without spin–orbit coupling, which is strong on Ir, and can change which is lowest.", "r²SCAN can choose the wrong magnetic order, or give one to a crystal that really has none."], "caution": "Some of these results are doubtful; see the notes after them.", "structure": {"cell": {"a": 8.161, "c": 7.107}, "sites": [["K", "3a", 0, 0, 0], ["Li", "18g", 0.3393, 0, 0.5], ["Ir", "3b", 0, 0, 0.5], ["O", "18h", 0.1177, 0.8823, 0.6565]], "relaxed_in": "r²SCAN", "starting_structure": "a calculated one from the Materials Project"}, "values": {"band_gap_eV": 1.71, "gap_type": "direct", "least_direct_gap_eV": 1.71, "band_gap_with_spin_orbit_eV": null}, "ground_state": {"method": "r²SCAN", "program": "dft", "energy_above_hull_meV_per_atom": 0, "band_gap_eV": 0.4, "band_gap_with_spin_orbit_eV": 0.35, "magnetic_order": "antiferromagnetic"}, "notes_on_the_results": {"notes": ["HSE06 can hold up moments and open a false gap in a compound of a 4d or 5d metal that is really a metal, as many ruthenates and molybdates are.", "The remaining notes are on the crystal's structure and ground state.", "A distortion to a lower symmetry strains the crystal by up to 1.4% and shifts atoms by up to 0.03 Å, which is averaged out in the structure that is given.", "By the formula's charges, its Ir has four 5d electrons, and in an octahedron spin–orbit coupling usually leaves such an ion with no moment (J = 0). So the real crystal may well have no moments on Ir, and no order of them. In our tests K₂OsBr₆ and Ba₂YIrO₆ kept their moments even with the coupling, though both are really non-magnetic (Warzanowski et al., doi:10.1103/PhysRevB.108.125120, 2023; and Hammerath et al., arXiv:1707.06027, 2017)."]}, "run_times": {"this_property": ["HSE06 single point with band energies (28 atoms, 36 k-points, bands at 7 k-points, spin-polarised): 48 s on 16 vCPUs (AMD EPYC)."]}}